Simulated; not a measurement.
{"formula": "BeSe", "space_group": "F-43m", "property": "phonon-limited carrier mobility", "of": {"carriers": "electrons"}, "method": {"name": "Iterated Boltzmann equation with all phonons and electron–phonon matrix elements in PBEsol at the structure given, dipoles and quadrupoles included, on bands that our own script fitted to HSE06's, without spin–orbit coupling", "program": "ABINIT 10.8.3, and our DFT code for HSE06's bands", "known_error": "It leaves out defects, dopants and two-phonon scattering, and in our tests on ten mobilities it gave 0.7 to 3.2 times the measured value, and typically 1.7 times."}, "notes": ["The remaining notes are on the crystal's structure and ground state.", "The gap in r²SCAN is typically 20 to 30% too narrow, by our tests."], "caution": "Some of these results are doubtful; see the notes after them.", "values": {"drift_mobility_300K_cm2_per_V_s": 550, "weighted_mobility_300K_cm2_per_V_s": 390, "diffusion_coefficient_300K_cm2_per_s": 14, "momentum_relaxation_time_300K_fs": 110, "acoustic_branches_share_of_resistance_to_nearest_5_percent": 20, "conductivity_mass_300K_in_electron_masses": 0.35, "density_of_states_mass_of_all_valleys_300K_in_electron_masses": 0.8, "effective_density_of_states_300K_1e19_per_cm3": 1.8, "modelled_seebeck_coefficient_at_1e18_per_cm3_300K_microvolt_per_K": -420, "modelled_highest_power_factor_300K_microwatt_per_cm_K2": 43, "electronic_permittivity": 5.5, "static_permittivity": 7.2, "highest_phonon_energy_meV": 74}, "structure": {"cell": {"a": 5.163}, "sites": [["Be", "4a", 0, 0, 0], ["Se", "4c", 0.25, 0.25, 0.25]], "relaxed_in": "r²SCAN", "starting_structure": "a calculated one from the Materials Project"}, "ground_state": {"method": "r²SCAN", "program": "our DFT code", "energy_above_hull_meV_per_atom": 0, "magnetic_order": "none"}, "notes_on_the_results": {"notes": ["The electrons lie in three valleys at X.", "The permittivities are PBEsol's, with its gap widened by 0.98 eV, as much as HSE06 widens it between PBEsol's edges. 1/ε∞ − 1/ε₀, together with the polar phonons' energy, sets how strongly those of long wavelength scatter. At shorter wavelengths the scattering keeps more of PBEsol's own screening.", "The Seebeck coefficient and the power factor are from a model with these carriers alone, in which the conductivity is a power of the energy, fitted to the Boltzmann equation's solution. The power factor is the highest within the doping that the model covers, at about 2 × 10¹⁹ per cm³. The model leaves out scattering by dopants, screening by their carriers, and phonon drag. In our tests on 19 samples of seven crystals, within the doping that it covers, it gave 0.3 to 1.4 times the measured Seebeck coefficients, and typically 0.8 times. It gave 1.2 to 6 times four measured power factors. Whether a crystal with so wide a gap can be doped that far isn't calculated. With a third as many wavevectors the power factor is 12% higher.", "With PBEsol's own bands (conductivity mass 0.36 mₑ) and electronic permittivity (6.1), the mobility would be about the same. With a third as many wavevectors for the carriers, the mobility is 8% higher, so a finer mesh would probably lower it further."]}, "run_times": {"this_property": ["ABINIT, PBEsol search for band valleys with its ground state (2 atoms): 21 s on 32 vCPUs (AMD EPYC).", "ABINIT, PBEsol DFPT electron–phonon coupling with its ground state and iterative Boltzmann mobilities (2 atoms, 5×5×5 q-mesh, k-meshes up to 62×62×62 near the band edge): 4.2 min on 32 vCPUs (Intel Xeon)."]}}